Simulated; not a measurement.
{"formula": "BiMgO(AsO4)", "space_group": "P-1", "property": "surface energy and band edges", "of": {"face": "(0 1 0)", "termination": "O, with As at 1.64 Å beneath it as cut"}, "method": {"name": "r²SCAN on a slab, with HSE06 for the band edges that are marked so", "program": "dft", "known_error": "In our tests on ten faces, ionisation energies were on average 0.4 eV off in HSE06 and 0.8 in r²SCAN, and up to 1.1 and 1.7 too low (MgO), and seven faces' affinities 0.3 and 0.4 eV off on average, and up to 0.9 and 1.2; the surface energy is untested."}, "notes": ["The band edges are the crystal's own, and leave out the face's states in the gap.", "The cut isn't flat, but goes round some atoms.", "The cut breaks 5.8 Bi–O (2.43 Å) and 5.8 Mg–O (2.17 Å) bonds per nm², for the two new faces together.", "The slab is bare and stoichiometric. A learned potential (PET-OMat) chose its cut and starting positions, from which r²SCAN relaxed it, with its middle held. A reconstruction may have been missed.", "The remaining notes are on the crystal's structure and ground state.", "With spin–orbit coupling a gap in r²SCAN is usually too narrow, so it needn't be nearer the real one than the gap without."], "values": {"surface_energy_J_per_m2": 0.83, "ionisation_energy_eV": 8.05, "electron_affinity_eV": 3.98, "ionisation_energy_hse06_eV": 8.58, "electron_affinity_hse06_eV": 3.73, "gap_at_face_eV": 3.52, "filled_surface_states_above_valence_top_eV": 0.26, "empty_surface_states_below_conduction_bottom_eV": 0.29, "tensile_surface_stress_averaged_over_directions_N_per_m": 2.1, "outer_atoms_move_out_from_slab_middle_A": {"O": -0.37}}, "structure": {"cell": {"a": 5.29, "b": 6.764, "c": 6.868, "alpha": 110.81, "beta": 107.95, "gamma": 95.86}, "sites": [["Bi", "2i", 0.0921, 0.2609, 0.0321], ["Mg", "2i", 0.331, 0.8656, 0.7295], ["As", "2i", 0.3425, 0.3161, 0.6127], ["O", "2i", 0.0814, 0.2751, 0.3742], ["O", "2i", 0.234, 0.1549, 0.7258], ["O", "2i", 0.2688, 0.9998, 0.0477], ["O", "2i", 0.3721, 0.7394, 0.4277], ["O", "2i", 0.4181, 0.5832, 0.7921]], "relaxed_in": "r²SCAN", "starting_structure": "a guess, made by putting other elements into another crystal's structure, and relaxing or resizing it with learned potentials", "slab": {"atoms": 48, "thickness_A": 18.4, "surface_cell": {"a": 5.29, "b": 6.87, "gamma": 72.0}}}, "ground_state": {"method": "r²SCAN", "program": "dft", "energy_above_hull_meV_per_atom": 0, "magnetic_order": "none"}, "notes_on_the_results": {"notes": ["The values leave out spin–orbit coupling, which takes the crystal's gap from 4.07 to 3.78 eV, and can move both band edges.", "The remaining notes are on the crystal's structure and ground state.", "Without spin–orbit coupling, a wide gap in r²SCAN of an oxide of Bi is typically within about 10% of the measured edge of absorption."]}, "run_times": {"this_property": ["The learned potential PET-OMat, first guess at the structure, which DFT may not use (16 atoms): 9 s on 4 vCPUs (AMD EPYC).", "The learned potential PET-OMat, screening and relaxations of candidate slabs, 3 runs (at most 128 atoms): from 73 s (1 face) to 13 min (19 faces) on 16 vCPUs (AMD EPYC), summing to 17 min.", "r²SCAN relaxation in a fixed cell, 6 runs (cell with vacuum, 7 steps): from 17 s (32 atoms, 12 k-points) to 42 s (80 atoms, 9 k-points) on 16 vCPUs (AMD EPYC), summing to 2.7 min.", "r²SCAN single point, 6 runs (cell with vacuum): from 11 s (32 atoms, 12 k-points) to 23 s (80 atoms, 9 k-points) on 16 vCPUs (AMD EPYC), summing to 94 s.", "r²SCAN single point, 6 runs: from 11 s (16 atoms, 45 k-points) to 26 s (48 atoms, 4 k-points, cell with vacuum) on 4 vCPUs (AMD EPYC), summing to 1.8 min.", "r²SCAN single point with band energies, 3 runs (cell with vacuum): from 36 s (48 atoms, 12 k-points, bands at 29 k-points) to 58 s (80 atoms, 9 k-points, bands at 20 k-points) on 16 vCPUs (AMD EPYC), summing to 2.2 min.", "r²SCAN single point with band energies (16 atoms, 36 k-points, bands at 1 k-point): 10 s on 4 vCPUs (AMD EPYC).", "HSE06 single point with band energies (16 atoms, 36 k-points, bands at 7 k-points): 16 s on 16 vCPUs (AMD EPYC).", "HSE06 single point, 3 runs (cell with vacuum): from 39 s (32 atoms, 6 k-points) to 44 s (48 atoms, 4 k-points) on 16 vCPUs (AMD EPYC), summing to 2.1 min.", "Together these used 7.0 vCPU-hours.", "These runs were for 3 cuts of its faces together."]}}